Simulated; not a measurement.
{"formula": "Li2VO2(PO4)", "space_group": "Pna2_1", "property": "dielectric response", "method": {"name": "r²SCAN perturbation theory, at 0 K", "program": "dft", "known_error": "In our tests against measurements, in r²SCAN, electronic permittivities under 5, in transition metals' compounds, were typically 10% off (4 crystals), and static ones under 20 were 4% off (85, mostly measured at room temperature)."}, "notes": ["The indices and the reflectance, at normal incidence, hold well below the gap and above the vibrations, and the polarisability is by Clausius and Mossotti's relation. A single permittivity is a mean over directions, and the single index and the reflectance follow from the mean electronic permittivity. The principal indices are listed lowest first, and the birefringence is their spread.", "Tensors have x along a and y in the plane of a and b, and a Born tensor is that of the atom at its site's listed position, with a row for each direction of the field. An element's sites are numbered in the structure's order.", "The listed frequencies are harmonic, at Γ and transverse, with each degenerate set given once. Stability away from Γ wasn't calculated.", "The static permittivity is for a cell that keeps its shape, so it leaves out any part from a piezoelectric strain.", "The remaining notes are on the crystal's structure and ground state.", "In a chromate or an alkali metal's vanadate, the gap in r²SCAN can be too wide, as four were by 15 to 23% in our tests."], "values": {"static_permittivity": 8.45, "electronic_permittivity": 3.26, "ionic_permittivity": 5.19, "refractive_index": 1.8, "principal_refractive_indices": [1.757, 1.822, 1.833], "birefringence": 0.076, "reflectance_below_the_gap": 0.082, "electronic_polarisability_Å3_per_formula_unit": 10.4, "static_permittivity_tensor": [[8.48, 0, 0], [0, 8.19, 0], [0, 0, 8.67]], "electronic_permittivity_tensor": [[3.09, 0, 0], [0, 3.32, 0], [0, 0, 3.36]], "born_charges_e": [{"site": "Li1", "mean": 1.26, "tensor": [[1.28, -0.08, -0.23], [-0.02, 1.34, 0.01], [-0.07, -0.05, 1.16]]}, {"site": "Li2", "mean": 1.1, "tensor": [[1.29, 0.04, 0.18], [0.06, 0.91, -0.12], [0.07, -0.16, 1.12]]}, {"site": "V", "mean": 3.77, "tensor": [[3.2, -0.17, 0.16], [0.03, 4.06, -0.15], [0.43, 0.18, 4.05]]}, {"site": "P", "mean": 3.55, "tensor": [[2.92, 0.08, -0.75], [-0.29, 3.8, 0.75], [-1.03, -0.09, 3.94]]}, {"site": "O1", "mean": -1.38, "tensor": [[-1.8, 0.78, 0.33], [0.85, -1.51, -0.26], [0.4, -0.31, -0.83]]}, {"site": "O2", "mean": -1.34, "tensor": [[-0.9, -0.35, 0.48], [-0.46, -1.45, 0.7], [0.44, 0.74, -1.67]]}, {"site": "O3", "mean": -1.69, "tensor": [[-1.61, 0.34, 0.06], [0.28, -1.69, -0.6], [0.33, -0.68, -1.77]]}, {"site": "O4", "mean": -1.66, "tensor": [[-1.68, -0.2, -0.03], [-0.17, -1.6, -0.51], [0.04, -0.38, -1.69]]}, {"site": "O5", "mean": -1.72, "tensor": [[-1.11, -0.2, 0.17], [-0.34, -2.54, 0.22], [0.3, 0.32, -1.52]]}, {"site": "O6", "mean": -1.9, "tensor": [[-1.6, -0.23, -1.14], [-0.49, -1.32, -0.45], [-1.3, -0.11, -2.77]]}], "infrared_active_frequencies_cm-1": [78, 83, 100, 108, 126, 156, 158, 170, 172, 181, 193, 201, 201, 206, 223, 224, 227, 229, 231, 242, 244, 248, 254, 258, 269, 272, 278, 279, 280, 282, 310, 317, 321, 324, 324, 330, 343, 345, 346, 364, 368, 370, 372, 385, 387, 393, 396, 397, 398, 412, 424, 433, 438, 468, 481, 482, 489, 513, 519, 520, 559, 570, 572, 604, 607, 623, 628, 630, 649, 910, 916, 931, 939, 941, 943, 946, 947, 971, 977, 991, 996, 996, 1020, 1074, 1109, 1110, 1124], "permittivity_that_each_adds": [0.01, 0.03, 0.01, 0.0, 0.01, 0.0, 0.0, 0.1, 0.01, 0.0, 0.03, 0.0, 0.08, 0.12, 0.0, 0.0, 0.01, 0.1, 0.38, 0.04, 0.19, 0.03, 0.0, 0.05, 0.01, 0.07, 0.48, 0.3, 0.03, 0.0, 0.0, 0.25, 0.01, 0.0, 0.0, 0.02, 0.02, 0.63, 0.07, 0.02, 0.02, 0.0, 0.18, 0.0, 0.2, 0.04, 0.11, 0.06, 0.18, 0.02, 0.03, 0.24, 0.0, 0.0, 0.04, 0.02, 0.0, 0.0, 0.0, 0.0, 0.05, 0.0, 0.02, 0.06, 0.12, 0.02, 0.0, 0.02, 0.0, 0.05, 0.05, 0.02, 0.02, 0.05, 0.01, 0.0, 0.13, 0.05, 0.05, 0.0, 0.01, 0.09, 0.01, 0.0, 0.1, 0.0, 0.0], "other_optical_frequencies_cm-1": [99, 118, 154, 164, 182, 206, 214, 254, 268, 286, 299, 319, 343, 354, 360, 375, 393, 405, 437, 476, 514, 566, 628, 643, 910, 932, 966, 1027, 1061, 1119], "highest_polar_longitudinal_frequency_cm-1": 1180}, "structure": {"cell": {"a": 10.295, "b": 4.63, "c": 8.52}, "sites": [["Li", "4a", 0.0885, 0.0262, 0], ["Li", "4a", 0.1317, 0.5343, 0.2976], ["V", "4a", 0.1094, 0.481, 0.6792], ["P", "4a", 0.2181, 0.0827, 0.4809], ["O", "4a", 0.0121, 0.2992, 0.1501], ["O", "4a", 0.0489, 0.2564, 0.8064], ["O", "4a", 0.0817, 0.232, 0.4894], ["O", "4a", 0.2125, 0.7361, 0.1182], ["O", "4a", 0.215, 0.757, 0.49], ["O", "4a", 0.221, 0.6876, 0.8236]], "relaxed_in": "r²SCAN", "starting_structure": "a calculated one from the Materials Project"}, "ground_state": {"method": "r²SCAN", "program": "dft", "energy_above_hull_meV_per_atom": 4, "magnetic_order": "none"}, "notes_on_the_results": {"notes": ["Of the 5.19 that the ions add to the mean permittivity, 0.63 comes from the vibration at 345 cm⁻¹ (kinetic energy 43% O, 39% Li and 18% V) and 0.48 from that at 278 cm⁻¹ (58% O and 31% Li). The lowest vibration that adds 0.1 or more is at 206 cm⁻¹ (62% O and 24% V), and adds 0.12. The polar vibrations' mean frequency, weighted by what each adds and taken over inverse squares, is 312 cm⁻¹. That leaves out those under 170 cm⁻¹, which together add only 0.05.", "The lowest optical vibration's kinetic energy is 58% O, 21% P and 15% V, and the highest one's 56% O and 42% P."]}, "run_times": {"this_property": ["r²SCAN DFPT Γ-point phonons, permittivity and Born charges with their ground state (40 atoms, 45 k-points, further k-points of its own for the field's response): 4.7 min on 16 vCPUs (Intel Xeon)."]}}